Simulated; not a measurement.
{"series": "Core levels of the products of the adsorption of HBr on wurtzite ZnO(10-10)", "what_changes": "how the surface is ended", "about": "These values are gathered from the members' own records, and the series may have further members that aren't given here. A pair of members is compared in the methods that have both. The methods disagree on it if two put it in opposite orders, each by more than any stated margin, and it's otherwise too close to tell if one is within that margin. Signs are counted likewise. A percentage is null where the mean size is within the margin. Agreement between methods doesn't show that they're right.", "quantities": [{"quantity": "Br 3d5/2 binding energy from the clean face's vacuum level, in eV", "methods_and_checks": ["Plane-wave PAW DFT in VASP 6.6.1, as the difference of total energies with and without a core hole, corrected on a surface for the hole's periodic images. Each functional takes the same structure, which r²SCAN+rVV10 in our DFT code relaxed, mostly from a learned potential's proposal. Each element's binding energies are tied to one measured line, so the functionals' agreement on their size shows little, and it's their changes between members that test them. The runs have a frozen core, and on our test molecules r²SCAN's 2p shifts of Al, Si, P and S were on average 6 to 7% larger than all-electron PySCF's, by up to 0.6 eV, and some metals' were off by as large a share or more. A small shift whose initial- and final-state parts nearly cancel can be off by a larger one. A member with unlike atoms of an element gives the sort that its note names. Unless the quantity names an element, that atom can be of another element from one member to the next, as the one that binds comes first. Outside metals each face has its own zero, its vacuum level, so a change of binding energy between faces includes that of their potentials, and spectra wouldn't show it as it stands. Members can differ in their site and coverage, and their own records have the known errors."], "members": [{"member": "bare wurtzite ZnO(10-10)", "note": "3d5/2 of Br, bonded to 2 Zn of the surface; its sort is unchecked against measurements", "r²SCAN": 74.15, "HSE06": 74.15, "PBEsol": 74.19}, {"member": "fluorinated wurtzite ZnO(10-10), with 11.9 F per nm²", "note": "3d5/2 of Br, bonded to 2 Zn of the surface; its sort is unchecked against measurements", "r²SCAN": 75.4, "HSE06": 75.51, "PBEsol": 75.34}], "agreement": {"margin": 0.1, "all methods": {"on_each_member's_sign": {"agree": 2, "disagree": 0}, "on_each_pair's_order": {"agree": 1, "disagree": 0}}, "HSE06 against r²SCAN": {"on_each_member's_sign": {"agree": 2, "disagree": 0}, "on_each_pair's_order": {"agree": 1, "disagree": 0}, "mean_difference": 0.055, "mean_absolute_difference_as_percent_of_the_mean_size": 0.1, "mean_absolute_difference_in_changes_between_members_as_percent_of_their_mean_size": 8.8}, "PBEsol against r²SCAN": {"on_each_member's_sign": {"agree": 2, "disagree": 0}, "on_each_pair's_order": {"agree": 1, "disagree": 0}, "mean_difference": -0.01, "mean_absolute_difference_as_percent_of_the_mean_size": 0.1, "mean_absolute_difference_in_changes_between_members_as_percent_of_their_mean_size": 8.0}}}, {"quantity": "shift from free HBr's Br bonded to H, in eV", "methods_and_checks": ["Plane-wave PAW DFT in VASP 6.6.1, as the difference of total energies with and without a core hole, corrected on a surface for the hole's periodic images. Each functional takes the same structure, which r²SCAN+rVV10 in our DFT code relaxed, mostly from a learned potential's proposal. Each element's binding energies are tied to one measured line, so the functionals' agreement on their size shows little, and it's their changes between members that test them. The runs have a frozen core, and on our test molecules r²SCAN's 2p shifts of Al, Si, P and S were on average 6 to 7% larger than all-electron PySCF's, by up to 0.6 eV, and some metals' were off by as large a share or more. A small shift whose initial- and final-state parts nearly cancel can be off by a larger one. A member with unlike atoms of an element gives the sort that its note names. Unless the quantity names an element, that atom can be of another element from one member to the next, as the one that binds comes first. Outside metals each face has its own zero, its vacuum level, so a change of binding energy between faces includes that of their potentials, and spectra wouldn't show it as it stands. Members can differ in their site and coverage, and their own records have the known errors."], "members": [{"member": "bare wurtzite ZnO(10-10)", "note": "3d5/2 of Br, bonded to 2 Zn of the surface; counted from free HBr's Br bonded to H; its sort is unchecked against measurements", "r²SCAN": -3.21, "HSE06": -3.21, "PBEsol": -3.17}, {"member": "fluorinated wurtzite ZnO(10-10), with 11.9 F per nm²", "note": "3d5/2 of Br, bonded to 2 Zn of the surface; counted from free HBr's Br bonded to H; its sort is unchecked against measurements", "r²SCAN": -1.96, "HSE06": -1.85, "PBEsol": -2.02}], "agreement": {"margin": 0.1, "all methods": {"on_each_member's_sign": {"agree": 2, "disagree": 0}, "on_each_pair's_order": {"agree": 1, "disagree": 0}}, "HSE06 against r²SCAN": {"on_each_member's_sign": {"agree": 2, "disagree": 0}, "on_each_pair's_order": {"agree": 1, "disagree": 0}, "mean_difference": 0.055, "mean_absolute_difference_as_percent_of_the_mean_size": 2.1, "mean_absolute_difference_in_changes_between_members_as_percent_of_their_mean_size": 8.8}, "PBEsol against r²SCAN": {"on_each_member's_sign": {"agree": 2, "disagree": 0}, "on_each_pair's_order": {"agree": 1, "disagree": 0}, "mean_difference": -0.01, "mean_absolute_difference_as_percent_of_the_mean_size": 1.9, "mean_absolute_difference_in_changes_between_members_as_percent_of_their_mean_size": 8.0}}}, {"quantity": "shift from the substrate's own line, of a surface atom that the species has changed, in eV", "methods_and_checks": ["Plane-wave PAW DFT in VASP 6.6.1, as the difference of total energies with and without a core hole, corrected on a surface for the hole's periodic images. Each functional takes the same structure, which r²SCAN+rVV10 in our DFT code relaxed, mostly from a learned potential's proposal. Each element's binding energies are tied to one measured line, so the functionals' agreement on their size shows little, and it's their changes between members that test them. The runs have a frozen core, and on our test molecules r²SCAN's 2p shifts of Al, Si, P and S were on average 6 to 7% larger than all-electron PySCF's, by up to 0.6 eV, and some metals' were off by as large a share or more. A small shift whose initial- and final-state parts nearly cancel can be off by a larger one. A member with unlike atoms of an element gives the sort that its note names. Unless the quantity names an element, that atom can be of another element from one member to the next, as the one that binds comes first. Outside metals each face has its own zero, its vacuum level, so a change of binding energy between faces includes that of their potentials, and spectra wouldn't show it as it stands. Members can differ in their site and coverage, and their own records have the known errors."], "members": [{"member": "bare wurtzite ZnO(10-10)", "note": "2p3/2 of surface Zn bonded to 3 O, and to Br of the species; the mean of 1 at 0.33 and 1 at 0.88 in r²SCAN; its sort is unchecked against measurements", "r²SCAN": 0.61, "HSE06": 0.62, "PBEsol": 0.58}, {"member": "fluorinated wurtzite ZnO(10-10), with 11.9 F per nm²", "note": "2p3/2 of surface Zn bonded to 2 F and 2 O, and to Br of the species; its sort is unchecked against measurements", "r²SCAN": 0.63, "HSE06": 0.64, "PBEsol": 0.54}], "agreement": {"margin": 0.1, "all methods": {"on_each_member's_sign": {"agree": 2, "disagree": 0}, "on_each_pair's_order": {"agree": 0, "disagree": 0, "too_close_to_tell": 1}}, "HSE06 against r²SCAN": {"on_each_member's_sign": {"agree": 2, "disagree": 0}, "on_each_pair's_order": {"agree": 0, "disagree": 0, "too_close_to_tell": 1}, "mean_difference": 0.01, "mean_absolute_difference_as_percent_of_the_mean_size": 1.6, "mean_absolute_difference_in_changes_between_members_as_percent_of_their_mean_size": null}, "PBEsol against r²SCAN": {"on_each_member's_sign": {"agree": 2, "disagree": 0}, "on_each_pair's_order": {"agree": 0, "disagree": 0, "too_close_to_tell": 1}, "mean_difference": -0.06, "mean_absolute_difference_as_percent_of_the_mean_size": 9.7, "mean_absolute_difference_in_changes_between_members_as_percent_of_their_mean_size": null}}}]}